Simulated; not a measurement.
{"formula": "CdZnSi2P4", "space_group": "I-4", "property": "Seebeck coefficient against doping and temperature", "of": {"carriers": "holes"}, "method": {"name": "Boltzmann equation at a constant relaxation time, on HSE06's bands with spin–orbit coupling, as our own script fitted them to its levels and r²SCAN's", "program": "The DFT code and BoltzTraP2 26.3.1"}, "notes": ["BoltzTraP2 interpolated the bands from 408 k-points that symmetry leaves distinct, and misses further points near the edges by about 1 meV.", "Each mass is that of one parabolic band with as many holes and the same conductivity or Seebeck coefficient.", "The values without an axis are for grains of all orientations side by side.", "While one sign of carrier conducts, the coefficient depends on how the relaxation time changes with energy, and not on its length. The second set of values has scattering in proportion to the density of states, which in doped crystals missed measurements by more, nearly always falling short, and sometimes had the wrong sign.", "Doping only moves the Fermi level in the static crystal's bands, which is crude at 10²¹ per cm³. Phonon drag and polarons are left out, and whether the crystal can be so doped or so heated isn't calculated.", "The remaining notes are on the crystal's structure and ground state.", "The gap in r²SCAN is typically 20 to 30% too narrow, by our tests."], "caution": "Some of these results are doubtful; see the notes after them.", "values": {"net_doping_per_cm3": [1e+18, 1e+19, 1e+20, 1e+21], "seebeck_coefficient_microvolt_per_K": {"300 K": [527, 337, 178, 70], "600 K": [670, 472, 284, 128], "900 K": [739, 541, 346, 168]}, "seebeck_coefficient_with_scattering_by_density_of_states_microvolt_per_K": {"300 K": [378, 196, 83, 20], "600 K": [536, 341, 167, 48], "900 K": [624, 426, 237, 84]}, "seebeck_coefficient_by_axis_microvolt_per_K": {"a": {"300 K": [533, 341, 177, 71], "600 K": [670, 473, 284, 129], "900 K": [740, 542, 347, 170]}, "c": {"300 K": [517, 331, 180, 70], "600 K": [668, 471, 283, 126], "900 K": [737, 539, 344, 166]}}, "conductivity_over_relaxation_time_1e18_per_ohm_m_s": {"300 K": [0.05, 0.49, 4.8, 41], "600 K": [0.043, 0.43, 4.2, 36], "900 K": [0.036, 0.36, 3.6, 31]}, "conductivity_over_relaxation_time_by_axis_1e18_per_ohm_m_s": {"a": {"300 K": [0.047, 0.47, 4.6, 39], "600 K": [0.041, 0.41, 4.0, 35], "900 K": [0.035, 0.35, 3.4, 30]}, "c": {"300 K": [0.056, 0.55, 5.2, 45], "600 K": [0.047, 0.47, 4.6, 39], "900 K": [0.039, 0.39, 3.9, 34]}}, "fermi_level_below_the_valence_band_top_eV": {"300 K": [-0.07, -0.01, 0.07, 0.21], "600 K": [-0.23, -0.12, 0.01, 0.18], "900 K": [-0.43, -0.25, -0.07, 0.14]}, "conductivity_mass_in_electron_masses": {"300 K": [0.57, 0.57, 0.59, 0.69], "600 K": [0.65, 0.65, 0.67, 0.78], "900 K": [0.78, 0.78, 0.79, 0.91]}, "seebeck_mass_in_electron_masses": {"300 K": [1.3, 1.4, 1.7, 2.4], "600 K": [2.0, 2.0, 2.1, 2.5], "900 K": [2.2, 2.2, 2.3, 2.4]}, "highest_power_factor_over_relaxation_time_1e10_W_per_m_K2_s": {"300 K": 21, "600 K": 60, "900 K": 88}, "doping_at_that_power_factor_per_cm3": {"300 K": 7e+20, "600 K": 9e+20, "900 K": 1e+21}, "seebeck_coefficient_at_that_power_factor_microvolt_per_K": {"300 K": 86, "600 K": 132, "900 K": 168}, "with_a_coefficient_of_at_least_100_microvolt_per_K": {"highest_power_factor_over_relaxation_time_1e10_W_per_m_K2_s": {"300 K": 20}, "doping_at_that_power_factor_per_cm3": {"300 K": 4e+20}, "seebeck_coefficient_at_that_power_factor_microvolt_per_K": {"300 K": 101}}, "gap_of_these_bands_eV": 2.12}, "structure": {"cell": {"a": 5.527, "c": 10.512}, "sites": [["Cd", "2a", 0, 0, 0], ["Zn", "2c", 0, 0.5, 0.25], ["Si", "2b", 0, 0, 0.5], ["Si", "2d", 0, 0.5, 0.75], ["P", "8g", 0.2183, 0.2385, 0.6304]], "relaxed_in": "r²SCAN", "starting_structure": "a calculated one from the Open Quantum Materials Database"}, "ground_state": {"method": "r²SCAN", "program": "dft", "energy_above_hull_meV_per_atom": 14, "magnetic_order": "none"}, "notes_on_the_results": {"notes": ["The bands are r²SCAN's, corrected by a fit to HSE06's own levels at 56 k-points. Near the edges the fit misses a point that is left out of it by about 2 meV, on average.", "The bands have a gap of 2.12 eV, against a gap of 1.71 eV in r²SCAN with spin–orbit coupling.", "Within 0.3 eV of their top, the valence bands have maxima at Γ (one valley), at Γ (one valley, 0.08 eV lower) and at Γ (one valley, 0.14 eV lower).", "The highest power factor is sought among the dopings of 10¹⁷ to 10²¹ per cm³ that give the coefficient the carriers' own sign, and leave the Fermi level within 0.5 eV of the gap. At 900 K it is still rising at one of those limits. At 300 K its coefficient is under 100 μV/K in size, so the carriers' own conduction of heat would leave a poor thermoelectric."], "on_the_method": {"known_error": "In our only tests with gaps over 1 eV in r²SCAN, on three oxides and TiCoSb, whose gaps reach 2.2 eV, it fell short of all 14 measured coefficients, typically by a third."}}, "run_times": {"this_property": ["r²SCAN+SOC single point with band energies, 5 runs (8 atoms, 4×4×4 k-mesh): from 10 s (bands at 39 k-points) to 30 s (bands at 135 k-points) on 16 vCPUs (AMD EPYC), summing to 1.8 min.", "r²SCAN+SOC single point with band energies, 2 runs (8 atoms, 4×4×4 k-mesh): 15 s (bands at 3 k-points) and 22 s (bands at 8 k-points) on 4 vCPUs (AMD EPYC).", "Gaussian-process model of a hybrid's correction to the bands, 3 runs: 2 s each on 4 vCPUs (Intel Xeon), summing to 6 s.", "HSE06+SOC single point with band energies, 2 runs (8 atoms, 32 k-points, light settings): 1.8 min (bands at 20 k-points) and 2.3 min (bands at 28 k-points) on 16 vCPUs (AMD EPYC).", "BoltzTraP2, band interpolation and Boltzmann transport (8 atoms, 14 bands, 408 irreducible k-points): 19 s on 4 vCPUs (Intel Xeon).", "BoltzTraP2, band interpolation and search for valleys (8 atoms, 14 bands, 408 irreducible k-points): 19 s on 4 vCPUs (Intel Xeon).", "Together these used 1.7 vCPU-hours."]}}